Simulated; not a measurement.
{"film": "amorphous SiO₂ of ordinary density, built by bond switching", "gas": "Cl₂", "method": "Plane-wave PAW DFT in VASP 6.6.1, at Γ, in fixed periodic cells with one neutral molecule or atom of the gas. The learned potential PET-MAD-S 1.6, with D3, proposed the sites and paths, and chose the optimiser's steps. Any structure here was then relaxed on r²SCAN+rVV10's own forces, with a cutoff of 400 eV and VASP's standard PAW datasets for most non-metals. Those settings also gave the vibrations, and leave multiple bonds such as N₂'s about 1% too long. Energies are single points at those structures, with more accurate datasets and a cutoff of 600 eV, in r²SCAN+rVV10, rev-vdW-DF2, PBE0-D3(BJ) and r²SCAN. The last lacks long-range dispersion, and any of them may prefer another site or path than the first's. Spin is assumed to be absent. Energies have no zero-point or thermal term, unless they say so.", "cells": "The film is modelled by 5 periodic cells, with no surface, which were chosen from 12 for a low energy and a wide gap. Each was built from chosen groups, with no dangling bond, by Wooten, Winer and Weaire's bond switching on our own rough springs, at a chosen 2.2 g/cm³, so its chemistry is assumed, and a deposited film has more defects. The learned potential PET-MAD-S 1.6 then relaxed each, with or without a brief anneal, and kept whichever of 50 or more local disturbances lowered it, and r²SCAN+rVV10 relaxed it to zero stress. This case tried 5 of them, with their atoms relaxed again in VASP.", "check_against_measurements": "This case has no verdict of its own. r²SCAN+rVV10's medians, with zero-point energy, were compared with measurements by marks that were set beforehand. Plain, melt-quenched amorphous SiO₂ passes, against silica glass. For He, Ne, H₂, O₂, Ar and N₂ the barriers to diffusion are off by 0.11 eV (14%) on average, and the permeabilities, at 200 to 1,000 °C, by a factor of 5. With Kr too, the permeabilities' activation energies are off by 0.16 eV (19%). Ar's barriers are too high, and O₂'s and N₂'s too low. SiO₂ of ordinary density that was built by bond switching is too open: its permeabilities are about 30 times too high, and their activation energies just miss their mark of 25%. A looser set of four barriers to diffusion, whose real films may differ from these cells, is off by 44%, and misses its mark of 35%. He's in amorphous ZrSiO₄ is within 1%, and water's is too low by under 10% in SiO₂ and by about a quarter in porous SiCOH, but H₂'s in hydrogenated carbon is six times too high. Against membranes that probably have pores or defects, with no mark, the activation energies of He and H₂ in SiC:H are six to eight times too high, and in the most methylated SiCOH, He's is about 20% too high and CO₂'s a third of the measured one. So a deposited film may pass a gas far more easily than these cells do.", "known_errors": "These are of the barrier to permeation in r²SCAN+rVV10, with percentages of the values' mean size. A case's cells scatter by 0.42 eV (37%) on average, as a standard deviation, so a median of five is itself rough. In cells of 22 films, nearly all of light elements, eight k-points or single points in a second code (our DFT code) each moved it by under 0.01 eV (under 1%) on average. Relaxing at the final settings moved it by 0.02 eV (1%), mostly through one cell that fell by a fifth. In the learned potential, eight copies of the cell with one molecule lowered it by 0.04 eV (3%) on average, and by up to 0.12 eV, in the 20 that converged. A harder search from another seed gave the same value, to 0.03 eV, in 24 of 28 cells, a lower one in two, a higher one in one, and no path in one. ", "film_alone": {"atoms_in_a_cell": {"Si": 36, "O": 72}, "density_g_per_cm3": 2.24, "median_gap_at_Γ_eV": {"r²SCAN+rVV10": 6.28, "rev-vdW-DF2": 5.5, "PBE0-D3(BJ)": 8.31, "r²SCAN": 6.41}}, "definitions": "A cell's path is the lowest that was found on which the gas can go on without end, in any one direction, through the periodic film. A window is a narrow place between two voids, and a top is a maximum of the energy along a path. The barrier to permeation is the highest top's energy minus the free gas's, and is negative where the whole path lies below that. The barrier to diffusion is that top's energy minus the cell's lowest site's, for a gas that has come to equilibrium among the sites. The gas has to stay whole, with no new covalent bond, though it may bind to a metal's ion, and H₂O, NH₃, HF and H₂ to any cation. Nothing here includes pinholes, cracks, grain boundaries, pores wider than a cell or transport after a reaction, any of which can carry far more in a real film. The potential searched the windows, dropping any hop in which the gas reacts, and it alone shows that a path joins up. DFT converged those of its tops that could be the highest, and their rivals, and then relaxed to both sides of the highest. A ring is a loop of the film's bonds at that top. The gas is followed in straight lines from the top to the minima on both sides, and may cross the smallest ring well before or after the top, which counts only if that ring is still whole. A larger ring is also named if one was found around the gas at the top. A top's lowest vibration is taken for the one along the path, and is left out. The gas's vibrations are harmonic, with the film held. One whose force constant is negative or under 0.05 eV/Å² is listed as soft, and is raised to that wherever it's used. The film's strain energy is that of its atoms as they stand, with the gas taken away, minus the relaxed film's. Two of the film's atoms count as bonded up to 0.33 Å beyond their covalent radii's sum, but not a metal to a metal, Si or Ge, nor two cations that only share an edge. A bond is listed as broken or made only if their distance also changes by more than 0.5 Å.", "cells_with_a_value": 5, "median_barrier_to_permeation_eV": {"r²SCAN+rVV10": 1.53, "rev-vdW-DF2": 1.61, "PBE0-D3(BJ)": 1.58, "r²SCAN": 2.0}, "methods_with_dispersion_agree_on_that": {"on_the_sign": true, "spread_eV": 0.08, "as_a_percent_of_r²SCAN+rVV10's": 5}, "median_barrier_to_diffusion_eV": {"r²SCAN+rVV10": 1.85, "rev-vdW-DF2": 1.91, "PBE0-D3(BJ)": 1.91, "r²SCAN": 1.97}, "r²SCAN+rVV10's_medians_with_the_gas's_zero-point_energy_eV": {"permeation": 1.57, "diffusion": 1.88}, "rough_permeability": {"about": "By transition-state theory at each cell's highest top alone: (kT/h) × (q_top/q_gas) × exp(−E/kT) × L²/(3V) ÷ RT. E is the barrier to permeation with no zero-point energy, L the path's repeat and V the cell's volume. q_top is the partition function of the gas's vibrations there, less the lowest, and q_gas the free ideal gas's in a unit volume, both from the bottoms of their wells. Every method takes r²SCAN+rVV10's vibrations. For a dilute gas, the flux through a film is this times the difference in pressure, divided by the thickness. It leaves out other paths and tops, tunnelling, the film's own motion and any change in the film on heating. It's therefore uncertain by a power of ten at best, and by many where the barrier is high, the film is cold or the cells differ. At 25 °C the median cell's lowest site would be half full at about 1e4 Pa, above which the gas isn't dilute and this may not hold.", "median_log10_of_mol_per_m_s_Pa": {"25 °C": {"r²SCAN+rVV10": -42.9, "rev-vdW-DF2": -44.2, "PBE0-D3(BJ)": -43.7, "r²SCAN": -50.8}, "200 °C": {"r²SCAN+rVV10": -33.0, "rev-vdW-DF2": -33.8, "PBE0-D3(BJ)": -33.5, "r²SCAN": -38.0}, "400 °C": {"r²SCAN+rVV10": -27.9, "rev-vdW-DF2": -28.5, "PBE0-D3(BJ)": -28.3, "r²SCAN": -31.4}, "900 °C": {"r²SCAN+rVV10": -22.6, "rev-vdW-DF2": -23.0, "PBE0-D3(BJ)": -22.8, "r²SCAN": -24.6}}, "r²SCAN+rVV10's_in_each_cell": {"25 °C": [-27.1, -46.7, -44.1, -38.8, -42.9], "200 °C": [-23.0, -35.5, -33.9, -30.5, -33.0], "400 °C": [-20.8, -29.8, -28.7, -26.2, -27.9], "900 °C": [-18.5, -23.9, -23.3, -21.8, -22.6]}}, "by_cell": {"cell 1": {"search": "The potential tried 72 windows and relaxed 34 hops among 24 sites, in 19,235 force calls. The path repeats after 11.8 Å. DFT was run at 2 of its 7 tops, and at 0 of rival paths.", "highest_top": {"energy_above_the_free_gas_eV": {"r²SCAN+rVV10": 0.6, "rev-vdW-DF2": 0.69, "PBE0-D3(BJ)": 0.66, "r²SCAN": 1.05}, "r²SCAN+rVV10": {"it_is": "a converged saddle", "zero-point_energy_above_the_free_gas's_eV": 0.04, "gas's_wavenumbers_per_cm": [70, 140, 170, 220, 560], "gas's_bonds_Å": [1.973], "nearest_contacts_Å": "Cl···O 2.75, Cl···O 2.78, Cl···O 2.82, Cl···O 2.96, Cl···O 3.00, Cl···O 3.04", "gas's_Bader_charge": 0.01, "from_its_centre_to_the_untouched_film's_nearest_atom_Å": 2.34, "film's_largest_move_Å": "O 0.42", "film's_strain_energy_eV": 0.38, "film's_bonds_changed": "none", "gas's_atoms_from_its_centre_Å": "Cl -0.90 0.22 -0.33; Cl 0.90 -0.22 0.33", "film's_atoms_within_4_Å_of_that_centre": "O -0.67 -0.56 2.59; O -0.84 -2.63 0.71; O 0.41 -2.55 -1.56; O 2.33 -0.58 -2.00; O 2.12 2.31 0.62; Si -1.08 -2.09 2.23; O 0.53 1.85 2.67; O 1.02 1.52 -2.86; Si 0.31 0.42 3.42; O -1.13 2.79 -1.78; Si 1.82 -2.10 -2.20; Si -0.60 -3.44 -0.69; Si 1.26 2.99 1.80; Si 2.51 0.90 -2.61; Si 0.33 2.96 -2.46"}}, "barrier_to_diffusion_eV": {"r²SCAN+rVV10": 1.09, "rev-vdW-DF2": 1.11, "PBE0-D3(BJ)": 1.14, "r²SCAN": 1.12}, "the_step_across_that_top_in_r²SCAN+rVV10": {"gas's_move_Å": 2.1, "film's_largest_move_Å": 0.2, "smallest_ring_found_that_the_gas_passes_through": "Si₈O₈", "top_above_the_minima_on_its_two_sides,_at_the_relaxations'_settings_eV": [0.79, 0.31]}}, "cell 2": {"search": "The potential tried 71 windows and relaxed 13 hops among 27 sites, in 15,729 force calls. The path repeats after 11.5 Å. DFT was run at 1 of its 5 tops, and at 0 of rival paths.", "highest_top": {"energy_above_the_free_gas_eV": {"r²SCAN+rVV10": 1.74, "rev-vdW-DF2": 1.79, "PBE0-D3(BJ)": 1.84, "r²SCAN": 2.24}, "r²SCAN+rVV10": {"it_is": "a converged saddle", "zero-point_energy_above_the_free_gas's_eV": 0.05, "gas's_wavenumbers_per_cm": [110, 160, 240, 250, 530], "gas's_bonds_Å": [1.985], "nearest_contacts_Å": "Cl···O 2.66, Cl···O 2.75, Cl···O 2.81, Cl···O 2.84, Cl···O 2.87, Cl···O 2.97", "gas's_Bader_charge": 0.01, "from_its_centre_to_the_untouched_film's_nearest_atom_Å": 1.94, "film's_largest_move_Å": "O 0.66", "film's_strain_energy_eV": 1.1, "film's_bonds_changed": "none", "gas's_atoms_from_its_centre_Å": "Cl 0.99 0.11 0.03; Cl -0.99 -0.11 -0.03", "film's_atoms_within_4_Å_of_that_centre": "O -0.46 2.08 1.40; O -0.04 0.82 -2.68; O 0.53 -0.17 2.78; Si -0.43 1.16 2.70; O -0.72 -2.93 0.10; O 1.50 -1.34 -2.26; Si 0.17 -0.76 -2.98; O -1.00 -1.73 -2.39; O -0.61 2.95 -1.04; Si -0.25 3.37 0.50; O -1.96 0.63 2.86; Si -0.36 2.41 -2.55; Si 0.22 -1.75 3.07; Si -1.10 -3.06 -1.47; O -1.36 -1.97 2.75; O 0.91 -2.88 2.14; O 3.40 -1.91 -0.41"}}, "barrier_to_diffusion_eV": {"r²SCAN+rVV10": 2.34, "rev-vdW-DF2": 2.33, "PBE0-D3(BJ)": 2.39, "r²SCAN": 2.43}, "the_step_across_that_top_in_r²SCAN+rVV10": {"gas's_move_Å": 6.4, "film's_largest_move_Å": 0.2, "smallest_ring_found_that_the_gas_passes_through": "Si₇O₇", "top_above_the_minima_on_its_two_sides,_at_the_relaxations'_settings_eV": [1.72, 2.03]}}, "cell 3": {"search": "The potential tried 71 windows and relaxed 66 hops among 45 sites, in 34,811 force calls. The path repeats after 11.6 Å. DFT was run at 1 of its 8 tops, and at 0 of rival paths.", "highest_top": {"energy_above_the_free_gas_eV": {"r²SCAN+rVV10": 1.57, "rev-vdW-DF2": 1.69, "PBE0-D3(BJ)": 1.66, "r²SCAN": 2.06}, "r²SCAN+rVV10": {"it_is": "a converged saddle", "zero-point_energy_above_the_free_gas's_eV": 0.05, "gas's_wavenumbers_per_cm": [170, 190, 200, 250, 550], "gas's_bonds_Å": [1.971], "nearest_contacts_Å": "Cl···O 2.65, Cl···O 2.73, Cl···O 2.76, Cl···O 2.81, Cl···O 2.85, Cl···O 2.86", "gas's_Bader_charge": 0.01, "from_its_centre_to_the_untouched_film's_nearest_atom_Å": 2.41, "film's_largest_move_Å": "O 0.36", "film's_strain_energy_eV": 0.72, "film's_bonds_changed": "none", "gas's_atoms_from_its_centre_Å": "Cl 0.48 -0.44 -0.74; Cl -0.48 0.44 0.74", "film's_atoms_within_4_Å_of_that_centre": "O 2.18 0.76 1.38; O -1.42 -2.24 0.50; O 1.25 -2.13 1.26; O -0.72 1.02 -2.59; O -2.49 -0.64 -1.55; Si -0.27 -2.54 1.60; Si -2.22 0.87 -2.01; O -2.40 1.88 -0.74; Si -2.21 -2.13 -0.91; O 2.70 1.31 -1.20; Si 3.20 0.54 0.13; O -0.14 3.28 -0.47; O -0.67 -1.72 2.94; O 3.33 -1.06 -0.03; Si 2.81 -2.28 0.94; Si 2.08 2.08 2.32; O -1.35 -3.01 -1.96; Si -1.71 3.35 -0.83; O -1.32 3.04 2.16; O 0.85 1.94 3.36"}}, "barrier_to_diffusion_eV": {"r²SCAN+rVV10": 1.83, "rev-vdW-DF2": 1.86, "PBE0-D3(BJ)": 1.84, "r²SCAN": 1.88}, "the_step_across_that_top_in_r²SCAN+rVV10": {"gas's_move_Å": 3.3, "film's_largest_move_Å": 0.5, "smallest_ring_found_that_the_gas_passes_through": "Si₇O₇", "larger_ring_found_around_the_gas_at_the_top": "Si₈O₈", "top_above_the_minima_on_its_two_sides,_at_the_relaxations'_settings_eV": [0.28, 0.96]}}, "cell 4": {"search": "The potential tried 71 windows and relaxed 20 hops among 27 sites, in 16,477 force calls. The path repeats after 12.3 Å. DFT was run at 1 of its 5 tops, and at 0 of rival paths.", "highest_top": {"energy_above_the_free_gas_eV": {"r²SCAN+rVV10": 1.27, "rev-vdW-DF2": 1.34, "PBE0-D3(BJ)": 1.32, "r²SCAN": 1.73}, "r²SCAN+rVV10": {"it_is": "a converged saddle", "zero-point_energy_above_the_free_gas's_eV": 0.05, "gas's_wavenumbers_per_cm": [120, 170, 200, 230, 560], "gas's_bonds_Å": [1.97], "nearest_contacts_Å": "Cl···O 2.61, Cl···O 2.81, Cl···O 2.82, Cl···O 2.85, Cl···O 2.86, Cl···O 2.86", "gas's_Bader_charge": 0.01, "from_its_centre_to_the_untouched_film's_nearest_atom_Å": 2.54, "film's_largest_move_Å": "O 0.43", "film's_strain_energy_eV": 0.57, "film's_bonds_changed": "none", "gas's_atoms_from_its_centre_Å": "Cl 0.79 -0.43 0.40; Cl -0.79 0.43 -0.40", "film's_atoms_within_4_Å_of_that_centre": "O -1.02 0.80 2.43; O -2.01 -1.41 1.34; O 0.37 2.68 0.84; O 0.59 -2.67 -1.35; O -0.21 1.07 -2.85; O -2.01 -2.02 -1.24; Si -0.03 2.07 2.31; Si -1.41 -0.75 2.68; Si 1.79 2.73 0.02; O 1.60 2.49 -1.56; O 2.31 0.15 -2.44; Si 1.36 1.44 -2.76; O 2.83 1.70 0.78; Si -0.78 -2.50 -2.18; Si -2.61 -2.39 0.22; O -0.15 -1.59 3.26; O 1.40 1.67 2.97; O -0.48 -1.51 -3.42; O 1.39 -3.14 1.79; Si -0.88 -0.01 -3.85"}}, "barrier_to_diffusion_eV": {"r²SCAN+rVV10": 1.85, "rev-vdW-DF2": 1.91, "PBE0-D3(BJ)": 1.91, "r²SCAN": 1.97}, "the_step_across_that_top_in_r²SCAN+rVV10": {"gas's_move_Å": 3.5, "film's_largest_move_Å": 0.4, "smallest_ring_found_that_the_gas_passes_through": "Si₇O₇", "top_above_the_minima_on_its_two_sides,_at_the_relaxations'_settings_eV": [1.18, 0.66]}}, "cell 5": {"search": "The potential tried 71 windows and relaxed 17 hops among 25 sites, in 17,467 force calls. The path repeats after 11.9 Å. DFT was run at 1 of its 3 tops, and at 0 of rival paths.", "highest_top": {"energy_above_the_free_gas_eV": {"r²SCAN+rVV10": 1.53, "rev-vdW-DF2": 1.61, "PBE0-D3(BJ)": 1.58, "r²SCAN": 2.0}, "r²SCAN+rVV10": {"it_is": "a converged saddle", "zero-point_energy_above_the_free_gas's_eV": 0.04, "gas's_wavenumbers_per_cm": [80, 100, 240, 260, 540], "gas's_bonds_Å": [1.979], "nearest_contacts_Å": "Cl···O 2.68, Cl···O 2.69, Cl···O 2.72, Cl···O 2.76, Cl···O 3.07, Cl···O 3.07", "gas's_Bader_charge": 0.02, "from_its_centre_to_the_untouched_film's_nearest_atom_Å": 2.08, "film's_largest_move_Å": "O 0.64", "film's_strain_energy_eV": 0.97, "film's_bonds_changed": "none", "gas's_atoms_from_its_centre_Å": "Cl -0.59 -0.79 0.06; Cl 0.59 0.79 -0.06", "film's_atoms_within_4_Å_of_that_centre": "O -0.22 0.81 2.49; O 1.15 -1.65 -1.80; O -2.47 0.98 1.05; O 0.31 0.73 -2.76; Si 1.45 -0.41 -2.80; O 2.22 -0.36 2.28; Si 0.86 -0.19 3.12; Si -1.80 1.14 2.49; O 1.57 -2.91 0.53; Si -3.28 1.05 -0.33; Si 2.12 -2.65 -0.97; O -2.60 2.09 -1.35; O 0.17 -1.63 3.25; O 2.89 0.22 -2.30; O -3.53 -0.40 -1.03; O 3.76 0.42 0.34"}}, "barrier_to_diffusion_eV": {"r²SCAN+rVV10": 2.03, "rev-vdW-DF2": 2.01, "PBE0-D3(BJ)": 2.04, "r²SCAN": 2.08}, "the_step_across_that_top_in_r²SCAN+rVV10": {"gas's_move_Å": 6.0, "film's_largest_move_Å": 0.3, "smallest_ring_found_that_the_gas_passes_through": "Si₈O₈", "top_above_the_minima_on_its_two_sides,_at_the_relaxations'_settings_eV": [1.56, 1.91]}}}, "run_times": ["r²SCAN+rVV10 relaxation and vibrations of the free gas, in VASP (2 atoms): 328 s on 16 vCPUs (AMD EPYC).", "single points in r²SCAN+rVV10, then rev-vdW-DF2, then r²SCAN, then PBE0-D3(BJ), in VASP, 16 runs (2 to 110 atoms): 321 to 1,860 s each on 16 vCPUs (AMD EPYC, Intel Xeon).", "r²SCAN+rVV10 relaxation of the film alone, in VASP, 11 runs (108 atoms): 242 to 3,012 s each on 16 vCPUs (AMD EPYC, Intel Xeon).", "the search for sites and paths with the learned potential PET-MAD-S 1.6, 5 runs (110 atoms): 2,263 to 6,144 s each on 16 vCPUs (AMD EPYC, Intel Xeon).", "r²SCAN+rVV10 relaxation of the gas at a site, in VASP, 16 runs (110 atoms): 137 to 467 s each on 16 vCPUs (AMD EPYC, Intel Xeon).", "r²SCAN+rVV10 search for the saddle at a top, in VASP, 6 runs (110 atoms): 381 to 620 s each on 16 vCPUs (AMD EPYC).", "r²SCAN+rVV10 relaxations from both sides of the highest top, in VASP, 5 runs (110 atoms): 833 to 1,771 s each on 16 vCPUs (AMD EPYC, Intel Xeon).", "single points in r²SCAN+rVV10, in VASP, 10 runs (108 atoms): 220 to 410 s each on 16 vCPUs (AMD EPYC, Intel Xeon).", "r²SCAN+rVV10 vibrations of the gas in the held film, in VASP, 10 runs (110 atoms): 611 to 958 s each on 16 vCPUs (AMD EPYC, Intel Xeon)."]}